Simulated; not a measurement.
{"formula": "P4O10", "space_group": "I-43m", "property": "relaxed structure and ground state", "method": {"name": "r²SCAN", "program": "dft", "in_general": "The crystal is relaxed with density functional theory in a plane-wave PAW code, using r²SCAN, a meta-GGA functional, with spin. DFT starts from a learned potential's guess (PET-MAD or PET-OMat) where that lies near the starting structure, and from the starting structure too where the guess goes far. A few collinear magnetic orders are tried wherever a moment survives, and the relaxation keeps the starting symmetry unless such an order lowers it. All this is at 0 K, for perfectly ordered crystals, without zero-point energy, spin–orbit coupling, a Hubbard U or long-range dispersion forces."}, "notes": ["Its formula, as written here, counts as 2 formula units."], "structure": {"cell": {"a": 7.855}, "sites": [["P", "8c", 0.1264, 0.1264, 0.1264], ["O", "8c", 0.2322, 0.2322, 0.2322], ["O", "12e", 0.2244, 0, 0]], "relaxed_in": "r²SCAN", "starting_structure": "a measured one from the Crystallography Open Database", "before_relaxation": {"space_group": "R3c", "cell": {"a": 10.229, "c": 13.526}, "sites": [["P", "6a", 0, 0, 0], ["P", "18b", 0.0152, 0.1641, 0.1688], ["O", "6a", 0, 0, 0.3883], ["O", "18b", 0.0169, 0.1468, 0.0515], ["O", "18b", 0.0275, 0.2974, 0.207], ["O", "18b", 0.1417, 0.0169, 0.7004]]}}, "values": {"volume_Å3_per_atom": 17.31, "density_g_per_cm3": 1.95, "formation_energy_eV_per_atom": -2.075, "cohesive_energy_eV_per_atom": 5.07, "band_gap_eV": 6.64, "least_direct_gap_eV": 6.76, "magnetic_order": "none"}, "measured": ["The calculation began from the structure of COD 2310555 (Cruickshank, Acta Crystallographica 17, 677, 1964)."], "notes_on_the_results": {"notes": ["Relaxed P₄O₁₀ (its formula unit is taken as P₂O₅): space group I-43m, 14 atoms in the primitive cell, 17.31 Å³ per atom, 1.95 g/cm³", "The crystal began in space group R3c with 28 atoms in the primitive cell, and ended within 0.03 Å of this higher symmetry.", "Neighbours: P has 4 O (1 at 1.44 and 3 at 1.60 Å). O1 has 1 P at 1.44 Å. O2 has 2 P at 1.60 Å (123° apart).", "The strongest bonds, judged by their lengths, form separate P₄O₁₀ groups, and the shortest contact between those is O–O at 2.99 Å.", "DFT ends in this structure both from the starting structure and from a learned potential's guess.", "Formation energy: −2.075 eV per atom, from black P (space group Cmce; measured enthalpies usually start from red P or else from white P, which lies higher) and O₂ molecules.", "Cohesive energy: 5.07 eV per atom, from free atoms. The elements' own are P 3.39, O 2.84.", "Magnetism: no moments survive from a start with parallel spins.", "Band gap (r²SCAN): 6.64 eV, indirect, from H to Γ. The least direct gap is 6.76 eV, at Γ."]}, "run_times": {"this_calculation": ["r²SCAN single point, 3 runs (spin-polarised): from 20 s (14 atoms, 32 k-points) to 41 s (28 atoms, 3×3×3 k-mesh) on 4 vCPUs (Intel Xeon), summing to 99 s.", "r²SCAN relaxation, 7 runs: from 4 s (14 atoms, 6×6×6 k-mesh, 2 steps) to 42 s (28 atoms, 3×3×3 k-mesh, 17 steps) on 16 vCPUs (AMD EPYC), summing to 96 s.", "r²SCAN relaxation (14 atoms, 32 k-points, 2 steps): 13 s on 4 vCPUs (Intel Xeon).", "r²SCAN single point with band energies, 2 runs (14 atoms, 32 k-points): 15 s (bands at 4 k-points) and 27 s (bands at 19 k-points) on 4 vCPUs (Intel Xeon).", "Together these used 36 vCPU-minutes."]}}